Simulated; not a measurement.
{"formula": "NaZnVO4", "space_group": "I-4", "property": "orbital make-up of the electronic states", "method": {"name": "r²SCAN, with Löwdin's projections of the states", "program": "our DFT code", "known_error": "In our tests on 61 crystals, our DFT code and VASP agreed within 0.05 eV on a centre and 1 point on a share nine times in ten, but another choice of orbitals often changes a share by 10 to 60% of itself, and typically moves a centre by 0.1 eV, or by 0.3 for an early metal's d and 0.7 for a metal's p."}, "notes": ["Our DFT code projects the states on free atoms' orbitals, made orthogonal by Löwdin's method, and our own script averages over energy, so counts and shares are approximate.", "A shell's centre is the mean energy of the middle 80% of its filled states, over all its element's atoms, and its marks are the means around their 10% and 90% points. Its count includes its share of the bonds, so a formally empty shell has one too.", "What a shell has below the lowest energy that is counted, as in the 2s bands of N, O and F, is left out, so its count can be short.", "In our tests against measurement (in arXiv:1505.05245 and arXiv:2007.11150), r²SCAN put the d states of Zn and Cd 1.6 to 3.2 eV too high.", "Energies are from the valence-band top, and states are counted down to −12 eV, or −17 for Zn 3d. A shell may have gaps between its marks, so its centre is a mean and needn't be a level. Weight in a distant band can pull a mark far out, and the centre too.", "The shares of the highest filled and the lowest empty state are means over any states that are degenerate with them. Those within 0.3 eV can differ, since a flatter band nearby can outweigh that state.", "The rest of the states lies in shells that aren't named, such as most elements' outer s, or in no orbital, as between the atoms. Most metals' empty p shells aren't projected on, so their neighbours' counts and shares take in part of that weight.", "The remaining notes are on the crystal's structure and ground state.", "In a chromate or an alkali metal's vanadate, the gap in r²SCAN can be too wide, as four were by 15 to 23% in our tests."], "caution": "The crystal's structure or ground state is in some doubt; see the notes after the results.", "values": {"filled_shells": {"Zn 3d": {"electrons_per_atom": 9.9, "centre_eV": -3.99, "lower_mark_eV": -4.7, "upper_mark_eV": -1.4}, "V 3d": {"electrons_per_atom": 3.0, "centre_eV": -2.89, "lower_mark_eV": -4.6, "upper_mark_eV": -1.7}, "O 2p": {"electrons_per_atom": 5.0, "centre_eV": -1.95, "lower_mark_eV": -4.4, "upper_mark_eV": -0.3}}, "shares_within_0.3_eV_of_the_valence_band_top_percent": {"O 2p": 87, "Zn 3d": 11, "V 3d": 1, "the rest": 1}, "shares_within_0.3_eV_of_the_conduction_band_bottom_percent": {"V 3d": 71, "O 2p": 17, "the rest": 12}, "shares_of_the_highest_filled_state_percent": {"O 2p": 87, "Zn 3d": 12, "the rest": 1}, "shares_of_the_lowest_empty_state_percent": {"V 3d": 73, "O 2p": 12, "the rest": 15}}, "structure": {"cell": {"a": 5.162, "c": 7.99}, "sites": [["Na", "2a", 0, 0, 0], ["Zn", "2b", 0, 0, 0.5], ["V", "2c", 0, 0.5, 0.25], ["O", "8g", 0.1579, 0.278, 0.372]], "relaxed_in": "r²SCAN", "starting_structure": "a calculated one from the Alexandria database"}, "ground_state": {"method": "r²SCAN", "program": "our DFT code", "energy_above_hull_meV_per_atom": 20, "magnetic_order": "none"}, "notes_on_the_results": {"notes": ["The remaining notes are on the crystal's structure and ground state.", "Another structure of this formula, one from the Materials Project in space group P6_3, lies 15 meV per atom below the crystal."]}, "run_times": {"this_property": ["Our DFT code, r²SCAN single point with density of states (7 atoms, 7×7×7 k-mesh, 14×14×14 k-mesh for the density of states): 20 s on 16 vCPUs (Intel Xeon)."]}}